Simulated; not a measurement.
{"formula": "Sc3IrC4", "space_group": "Immm", "property": "electron–phonon coupling and superconductivity", "method": {"name": "An attempt at harmonic phonons and their coupling to the electrons by linear response in PBEsol, with spin–orbit coupling", "program": "dft", "known_error": "In our tests on 11 heavy superconductors it gave 0.4 to 3.4 times the measured transition temperatures, and typically 0.8 times."}, "notes": ["The second relaxation has no spin–orbit coupling.", "It's in PBEsol since we don't run r²SCAN's linear response with spin–orbit coupling.", "The remaining notes are on the crystal's structure and ground state.", "A measured crystal that otherwise matches it is reported with a distortion to a lower symmetry, which the calculated one lacks."], "structure": {"cell": {"a": 3.447, "b": 4.432, "c": 12.187}, "sites": [["Sc", "2a", 0, 0, 0], ["Sc", "4j", 0.5, 0, 0.3094], ["Ir", "2c", 0.5, 0.5, 0], ["C", "8l", 0, 0.3364, 0.3722]], "relaxed_in": "r²SCAN", "starting_structure": "a calculated one from the Materials Project"}, "values": {"electron_phonon_coupling_lambda": null, "superconducting_temperature_K": null}, "ground_state": {"method": "r²SCAN", "program": "dft", "energy_above_hull_meV_per_atom": 0, "magnetic_order": "none"}, "notes_on_the_results": {"notes": ["No value is given. In PBEsol it has an imaginary harmonic phonon, of 8.4i meV at q = (0.5, 0.5, 0) in the reciprocal axes of the cell that is given. The crystal may distort, or be held by its atoms' own motion, or the functional may be wrong. In that phonon, Ir has 57% of the atoms' mean square displacement and Sc 43%. That displacement is 57% along a and 42% along b. Of the mean square motion between Ir and its nearest neighbours (C), nearly all is across the bonds. There were 2 runs, in which the phonons' mesh, the k-points and the Fermi surface's mesh stood for supercells of the following widths. At 12, 36 and 97 Å, some phonons came out imaginary between the calculated wavevectors. At 14, 27 and 109 Å, a calculated phonon was imaginary, at 8.4i meV. For the linear response, the crystal was first relaxed again in PBEsol, where its volume is 2.2% smaller."]}, "run_times": {"this_property": ["PBEsol single point, 2 runs (8 atoms): 7 s (135 k-points) and 16 s (960 k-points) on 4 vCPUs (Intel Xeon).", "PBEsol relaxation (8 atoms, 405 k-points, 7 steps): 21 s on 4 vCPUs (Intel Xeon).", "PBEsol+SOC DFPT electron–phonon coupling with its ground state, Boltzmann resistivity and Eliashberg equations, completed despite an imaginary phonon (8 atoms, 405 k-points, 15-point q-mesh, 7,680-point fine k- and q-mesh): 2.4 h on 60 vCPUs (Intel Xeon).", "PBEsol+SOC DFPT electron–phonon coupling with its ground state, Boltzmann resistivity and Eliashberg equations, stopped early after an imaginary phonon (8 atoms, 256 k-points, 32-point q-mesh): 8.0 min on 60 vCPUs (Intel Xeon).", "Together these used 155 vCPU-hours."]}}